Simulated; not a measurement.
{"formula": "LiTlThTe3", "space_group": "Cmcm", "property": "electric field gradients and quadrupole couplings", "method": {"name": "r²SCAN+rVV10", "program": "dft", "known_error": "In our tests on 74 crystals, 83 quadrupole couplings of various elements lay typically 10% from the measured ones, and within 25% four times in five, though small ones can be far off."}, "notes": ["The gradients are for atoms at rest. Vzz is the tensor's principal value of largest size. A coupling is the size of eQVzz/h, for the isotope's tabulated quadrupole moment Q (Stone, IAEA, INDC(NDS)-0833, 2021). A site's number counts its element's sites in the structure's order.", "Spin–orbit coupling is left out, which can move the gradients at and beside Tl, Th and Te. In our tests it moved some heavy elements' by next to nothing, and Bi's in Bi₂Se₃ by over half.", "We haven't compared a gradient at Tl and Th with measurement, so the known error doesn't cover it.", "The remaining notes are on the crystal's structure and ground state.", "The gap in r²SCAN+rVV10 is typically 20 to 30% too narrow, by our tests."], "caution": "Some of these results are doubtful; see the notes after them.", "values": {"sites": {"Li": {"Vzz_1e21_V_per_m2": -0.04, "asymmetry": 0.26, "Vzz_axis": "along c", "isotope": "7Li", "quadrupole_coupling_size_MHz": 0.039, "highest_NQR_line_MHz": 0.02}, "Tl": {"Vzz_1e21_V_per_m2": 5.65, "asymmetry": 0.57}, "Th": {"Vzz_1e21_V_per_m2": -7.5, "asymmetry": 0.88, "isotope": "229Th", "quadrupole_coupling_size_MHz": 564, "highest_NQR_line_MHz": 152}, "Te1": {"Vzz_1e21_V_per_m2": -3.88, "asymmetry": 0.46}, "Te2": {"Vzz_1e21_V_per_m2": 4.75, "asymmetry": 0.05}}}, "structure": {"cell": {"a": 4.54, "b": 14.822, "c": 11.82}, "sites": [["Li", "4c", 0, 0.4643, 0.25], ["Tl", "4c", 0, 0.7477, 0.25], ["Th", "4a", 0, 0, 0], ["Te", "4c", 0, 0.0715, 0.25], ["Te", "8f", 0, 0.3617, 0.0571]], "relaxed_in": "r²SCAN+rVV10", "starting_structure": "a calculated one from the Open Quantum Materials Database"}, "ground_state": {"method": "r²SCAN+rVV10", "program": "dft", "energy_above_hull_meV_per_atom": 15, "magnetic_order": "none"}, "notes_on_the_results": {"notes": ["Where the asymmetry is near 1, Vzz's sign and axis say little."]}, "run_times": {"this_property": ["r²SCAN+rVV10 single point with electric field gradients (12 atoms, 96 k-points): 36 s on 4 vCPUs (Intel Xeon)."]}}